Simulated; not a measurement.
{"formula": "Zn3Ga", "space_group": "I4/mmm", "property": "optical response and colour of a metal", "method": {"name": "r²SCAN", "program": "dft", "known_error": "In our tests on 21 metals, its reflectance near 633 nm missed the measured one by 4 percentage points in the median, but by 19 to 28 in copper, TiN and AuAl₂, and in an earlier test by 38 in VN."}, "notes": ["The spectrum is that of independent particles, without local fields or spin–orbit coupling. The free electrons' damping isn't calculated, but taken as 0.1 eV. The transitions between bands are smeared by 0.1 eV, and their lifetimes, which would smooth peaks and dips, are left out.", "A reflectance is a flat surface's at normal incidence, and the colour is that of its mirror reflection in daylight. They and ε are means over polarisations. The film is free-standing and has that mean ε, and the sunlight is AM1.5G. The sphere is far smaller than the wavelength, and a value for a range is a mean over photon energy. The dip is the lowest clear local minimum from 390 to 750 nm, and its place is only rough.", "The lowest plasmon is taken as the first energy at which ε₁ rises through zero with an ε₂ under 2, or under 5 if that zero is sharp. The strongest peak of energy loss can lie far higher. Over 8 eV ε₁ often grazes zero, so the plasmon can be many eV wide, and another zero could have counted. Its energy hasn't been tested against measurement."], "values": {"unscreened_plasma_energy_of_free_electrons_eV": 11.59, "least_unscreened_plasma_energy_over_polarisations_eV": 11.49, "polarisation_of_plasmon_and_onset": "none, as they are those of the mean ε", "lowest_plasmon_eV": 12.98, "interband_onset_eV": null, "reflectance_percent": {"450 nm": 82, "550 nm": 78, "633 nm": 88, "650 nm": 90}, "permittivity_at_633_nm": {"ε1": -29, "ε2": 11}, "dip_in_reflectance": {"wavelength_nm": 550, "reflectance_percent": 78}, "interband_ε2": {"0.5 eV": 68, "0.75 eV": 65, "1 eV": 32, "1.25 eV": 14, "1.5 eV": 8.9, "2 eV": 11, "3 eV": 9.8, "5 eV": 1.5}, "plasmonic_quality_−ε1/ε2_at_633_nm": 2.5, "colour_CIELAB": {"L*": 92, "a*": 5, "b*": -2, "C*": 5}, "sunlight_absorbed_by_an_opaque_piece_percent": 10, "daylight_through_a_10_nm_film_percent": 15, "width_of_hyperbolic_range_eV": 0.0, "absorption_of_a_small_sphere_in_water_um2_per_um3": {"400 to 700 nm": 5.6, "700 to 1350 nm": 0.47}, "mean_interband_ε2_from_800_to_2500_nm": 35}, "structure": {"cell": {"a": 3.913, "c": 7.872}, "sites": [["Zn", "2a", 0, 0, 0], ["Zn", "4d", 0, 0.5, 0.25], ["Ga", "2b", 0, 0, 0.5]], "relaxed_in": "r²SCAN", "starting_structure": "a calculated one from the Alexandria database"}, "ground_state": {"method": "r²SCAN", "program": "dft", "energy_above_hull_meV_per_atom": 65, "magnetic_order": "none"}, "notes_on_the_results": {"notes": ["The free electrons' plasma energy is 11.59 eV (11.6 across c and 11.5 along c). With the transitions between bands, the lowest plasmon lies at 12.98 eV, where the mean ε₁ rises through zero and ε₂, with the free electrons' part, is 0.57.", "Up to 8 eV, the mean ε₂ of the transitions between bands has a local peak of 19 at 2.4 eV. It is already over 1 at 0.3 eV, the lowest energy that is looked at, so no onset is given. A clear window, in which it stays under 1 just above the plasmon, is looked for only where the plasmon lies under 5 eV.", "The absorption of a small sphere of it in water has no strong, clear peak between 0.5 and 5 eV, but rises to 43 μm² per μm³ by 5 eV. The sphere's plasmon needs ε₁ near −3.5 and a small ε₂."]}, "run_times": {"this_property": ["r²SCAN single point with independent-particle optics (4 atoms, 972 k-points, 486-point k-mesh for the optics, 47 bands, k·p interpolation between the k-points): 44 s on 4 vCPUs (Intel Xeon)."]}}